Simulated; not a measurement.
{"formula": "MnB4", "space_group": "P2_1/c", "property": "cell", "units": {"volume": "Å³ per atom", "a": "Å", "b": "Å", "c": "Å", "β": "degrees"}, "notes": ["A calculated cell leaves out zero-point and thermal expansion, unless its method names them.", "The starting structure is a calculated one from the Materials Project, with 20 atoms in the primitive cell.", "Each ground state has the lowest of a few collinear magnetic orders, which needn't be the real crystal's.", "A method without structure_from relaxed the crystal itself. Its time sums all of its runs on this crystal, with any search of magnetic orders. A method with structure_from starts from that ground state, whose runs its time leaves out, and so does one with relaxed_again_from, which then relaxes the crystal by its own method. Runs on elements and free atoms, which many crystals share, are mostly left out too. Machines differ, so like runs' times can differ severalfold. K-points are counted before symmetry."], "calculated": {"the local density approximation": [{"method": "LDA", "program": "our DFT code", "values": {"volume": 6.91, "a": 5.344, "b": 5.292, "c": 5.38, "β": 114.64}, "magnetic_order": "none", "vCPU_hours": 1.4, "longest_run": "Our DFT code, LDA single point with band energies (20 atoms, 336 k-points, bands at 1,550 k-points): 57 s on 16 vCPUs (Intel Xeon)"}], "GGAs": [{"method": "AM05", "program": "VASP 6.6.1", "values": {"volume": 7.04, "a": 5.37, "b": 5.332, "c": 5.407, "β": 114.52}, "magnetic_order": "none"}, {"method": "BLYP", "program": "our DFT code", "values": {"volume": 7.46, "a": 5.535, "b": 5.359, "c": 5.562, "β": 115.2}, "magnetic_order": "none", "vCPU_hours": 1.4, "longest_run": "Our DFT code, BLYP single point (40 atoms, 96 k-points, spin-polarised, light settings): 43 s on 16 vCPUs (AMD EPYC)"}, {"method": "PBE", "program": "our DFT code", "values": {"volume": 7.22, "a": 5.434, "b": 5.352, "c": 5.467, "β": 114.77}, "magnetic_order": "none", "vCPU_hours": 1.6, "longest_run": "Our DFT code, PBE single point with band energies (20 atoms, 300 k-points, bands at 408 k-points): 40 s on 16 vCPUs (AMD EPYC)"}, {"method": "PBEsol", "program": "our DFT code", "values": {"volume": 7.07, "a": 5.384, "b": 5.331, "c": 5.42, "β": 114.6}, "magnetic_order": "none", "vCPU_hours": 1.3, "longest_run": "Our DFT code, PBEsol single point with band energies (20 atoms, 300 k-points, bands at 1,531 k-points): 44 s on 16 vCPUs (AMD EPYC)"}, {"method": "revPBE", "program": "our DFT code", "values": {"volume": 7.31, "a": 5.46, "b": 5.372, "c": 5.493, "β": 114.77}, "magnetic_order": "none", "vCPU_hours": 1.4, "longest_run": "Our DFT code, revPBE single point with band energies (20 atoms, 300 k-points, bands at 1,479 k-points): 76 s on 16 vCPUs (AMD EPYC)"}, {"method": "RPBE", "program": "our DFT code", "values": {"volume": 7.34, "a": 5.468, "b": 5.378, "c": 5.501, "β": 114.78}, "magnetic_order": "none", "vCPU_hours": 1.5, "longest_run": "Our DFT code, RPBE single point with band energies (20 atoms, 300 k-points, bands at 1,479 k-points): 52 s on 16 vCPUs (Intel Xeon)"}], "GGAs with dispersion forces": [{"method": "BEEF-vdW", "program": "VASP 6.6.1", "values": {"volume": 7.25, "a": 5.446, "b": 5.359, "c": 5.477, "β": 114.91}, "magnetic_order": "none"}, {"method": "optB86b-vdW", "program": "VASP 6.6.1", "values": {"volume": 7.21, "a": 5.434, "b": 5.35, "c": 5.467, "β": 114.87}, "magnetic_order": "none"}, {"method": "optB88-vdW", "program": "VASP 6.6.1", "values": {"volume": 7.28, "a": 5.468, "b": 5.348, "c": 5.497, "β": 115.07}, "magnetic_order": "none"}, {"method": "PBE+D3", "program": "our DFT code", "values": {"volume": 7.06, "a": 5.386, "b": 5.326, "c": 5.42, "β": 114.76}, "magnetic_order": "none", "vCPU_hours": 1.2, "longest_run": "Our DFT code, PBE+D3 single point with band energies (20 atoms, 300 k-points, bands at 1,531 k-points): 31 s on 16 vCPUs (AMD EPYC)"}, {"method": "rev-vdW-DF2", "program": "VASP 6.6.1", "values": {"volume": 7.19, "a": 5.43, "b": 5.346, "c": 5.463, "β": 114.88}, "magnetic_order": "none"}, {"method": "revPBE+D3", "program": "our DFT code", "values": {"volume": 6.99, "a": 5.363, "b": 5.318, "c": 5.398, "β": 114.77}, "magnetic_order": "none", "vCPU_hours": 1.4, "longest_run": "Our DFT code, revPBE+D3 single point (40 atoms, 132 k-points, spin-polarised, light settings): 60 s on 16 vCPUs (Intel Xeon)"}, {"method": "rVV10", "program": "VASP 6.6.1", "values": {"volume": 7.29, "a": 5.463, "b": 5.36, "c": 5.494, "β": 114.99}, "magnetic_order": "none"}, {"method": "vdW-DF-cx", "program": "VASP 6.6.1", "values": {"volume": 7.18, "a": 5.42, "b": 5.352, "c": 5.455, "β": 114.76}, "magnetic_order": "none"}, {"method": "vdW-DF2", "program": "VASP 6.6.1", "values": {"volume": 7.52, "a": 5.553, "b": 5.371, "c": 5.579, "β": 115.35}, "magnetic_order": "none"}, {"method": "vdW-DF3-opt2", "program": "VASP 6.6.1", "values": {"volume": 7.17, "a": 5.423, "b": 5.342, "c": 5.456, "β": 114.88}, "magnetic_order": "none"}], "meta-GGAs": [{"method": "LAK", "program": "VASP 6.6.1", "values": {"volume": 7.35}, "magnetic_order": "antiferromagnetic"}, {"method": "MS2", "program": "VASP 6.6.1", "notes": ["In our tests on magnetic metals, MS2's runs in VASP on one structure settled in states up to 0.17 eV per atom apart."], "values": {"volume": 7.19}, "magnetic_order": "antiferromagnetic"}, {"method": "revTPSS", "program": "VASP 6.6.1", "values": {"volume": 7.08, "a": 5.386, "b": 5.343, "c": 5.421, "β": 114.78}, "magnetic_order": "none"}, {"method": "r²SCAN", "program": "our DFT code", "values": {"volume": 7.2}, "magnetic_order": "antiferromagnetic", "vCPU_hours": 3.2, "longest_run": "Our DFT code, r²SCAN single point (20 atoms, 252 k-points, spin-polarised, light settings): 55 s on 16 vCPUs (Intel Xeon)"}, {"method": "r²SCAN", "program": "VASP 6.6.1", "values": {"volume": 7.21}, "magnetic_order": "antiferromagnetic"}, {"method": "r²SCAN+D3", "program": "our DFT code", "values": {"volume": 7.13}, "magnetic_order": "antiferromagnetic", "vCPU_hours": 3.4, "longest_run": "Our DFT code, r²SCAN+D3 relaxation (20 atoms, 256 k-points, spin-polarised, 5 steps): 48 s on 16 vCPUs (Intel Xeon)"}, {"method": "r²SCAN+D4", "program": "our DFT code", "values": {"volume": 7.14}, "magnetic_order": "antiferromagnetic", "vCPU_hours": 3.5, "longest_run": "Our DFT code, r²SCAN+D4 single point (40 atoms, 132 k-points, spin-polarised, light settings): 56 s on 16 vCPUs (AMD EPYC)"}, {"method": "r²SCAN+rVV10", "program": "our DFT code", "values": {"volume": 7.18}, "magnetic_order": "antiferromagnetic", "vCPU_hours": 4.0, "longest_run": "Our DFT code, r²SCAN+rVV10 relaxation (20 atoms, 256 k-points, spin-polarised, 6 steps): 2.2 min on 16 vCPUs (AMD EPYC)"}, {"method": "SCAN", "program": "VASP 6.6.1", "values": {"volume": 7.13, "a": 5.425, "b": 5.315, "c": 5.449, "β": 114.9}, "magnetic_order": "antiferromagnetic, undecided"}, {"method": "r²SCAN, at 300 K with vibrations", "program": "Our DFT code; the learned potential PET-OMat", "structure_from": "r²SCAN", "calculation": "quasi-harmonic phonons", "magnetic_order_of_its_ground_state": "antiferromagnetic", "notes": ["Learned potentials only chose its wavevectors and screened its stability."], "values": {"volume": 7.29}, "details": {"volume": "and 7.20 without them"}, "vCPU_hours": 23, "longest_run": "Our DFT code, r²SCAN single point (40 atoms, 90 k-points, spin-polarised): 2.9 min on 16 vCPUs (Intel Xeon)"}], "hybrid functionals": [{"method": "B3LYP", "program": "our DFT code", "values": {"volume": 7.28}, "magnetic_order": "antiferromagnetic", "vCPU_hours": 43, "longest_run": "Our DFT code, B3LYP relaxation (20 atoms, 96 k-points, spin-polarised, 12 steps): 75 min on 16 vCPUs (Intel Xeon)"}, {"method": "HSE06", "program": "our DFT code", "values": {"volume": 7.1}, "magnetic_order": "antiferromagnetic", "vCPU_hours": 39, "longest_run": "Our DFT code, HSE06 relaxation (20 atoms, 96 k-points, spin-polarised, 9 steps): 47 min on 16 vCPUs (Intel Xeon)"}, {"method": "HSE06+D3", "program": "our DFT code", "values": {"volume": 6.94}, "magnetic_order": "antiferromagnetic", "vCPU_hours": 32, "longest_run": "Our DFT code, HSE06+D3 relaxation (20 atoms, 96 k-points, spin-polarised, 9 steps): 25 min on 16 vCPUs (AMD EPYC)"}, {"method": "HSEsol", "program": "our DFT code", "values": {"volume": 7.0}, "magnetic_order": "antiferromagnetic", "vCPU_hours": 36, "longest_run": "Our DFT code, HSEsol relaxation (20 atoms, 96 k-points, spin-polarised, 10 steps): 53 min on 16 vCPUs (Intel Xeon)"}, {"method": "PBE0", "program": "our DFT code", "values": {"volume": 7.09}, "magnetic_order": "antiferromagnetic", "vCPU_hours": 37, "longest_run": "Our DFT code, PBE0 relaxation (20 atoms, 96 k-points, spin-polarised, 7 steps): 39 min on 16 vCPUs (Intel Xeon)"}, {"method": "r²SCAN0", "program": "our DFT code", "values": {"volume": 7.08}, "magnetic_order": "antiferromagnetic", "vCPU_hours": 77, "longest_run": "Our DFT code, r²SCAN0 relaxation (20 atoms, 96 k-points, spin-polarised, 9 steps): 55 min on 16 vCPUs (Intel Xeon)"}, {"method": "r²SCANh", "program": "our DFT code", "values": {"volume": 7.14}, "magnetic_order": "antiferromagnetic", "vCPU_hours": 39, "longest_run": "Our DFT code, r²SCANh relaxation (20 atoms, 96 k-points, spin-polarised, 9 steps): 64 min on 16 vCPUs (Intel Xeon)"}]}, "without_a_value": [{"methods": ["PBE+U in our DFT code"], "why": "Our set-up doesn't run it: PBE+U's Hubbard U and elements' energies were fitted to oxides, and don't hold in an alloy."}, {"methods": ["OFR2 in VASP"], "why": "Our set-up doesn't run it."}, {"methods": ["AFQMC on the volume, on r²SCAN in our DFT code"], "why": "Our set-up doesn't run it: As it's set up here, AFQMC walks closed shells at one k-point, so it takes only an insulator without moments, and this crystal isn't one."}], "notes_on_the_results": {"notes_on_several_methods": [{"methods": ["LAK", "MS2", "r²SCAN", "r²SCAN+D3", "r²SCAN+D4", "r²SCAN+rVV10", "r²SCAN, at 300 K with vibrations", "B3LYP", "HSE06", "HSE06+D3", "HSEsol", "PBE0", "r²SCAN0", "r²SCANh"], "note": "Its relaxed structure has space group Pnnm."}]}}